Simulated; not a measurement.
{"molecule": "MoCp(allyl)(CO)2", "what": "How (allyl)dicarbonyl(cyclopentadienyl)molybdenum ionises, takes up an electron and breaks into ions, in the gas", "formula": "C10H10MoO2", "ligands": {"Cp": "cyclopentadienyl", "allyl": "allyl", "CO": "carbonyl"}, "about": "Each species is calculated as one molecule in vacuum, in its lowest form found. Molecules are chosen to fill series, and some have never been made.", "series": ["The ions of MoCp(CO)2X, in the gas", "The ions of MoCp(allyl)(CO)ₙ, in the gas", "Ions by the loss of Cp from MoCp(CO)2X, in the gas", "Ions by the loss of Cp from MoCp(allyl)(CO)ₙ, in the gas", "Ions by the loss of X from MoCp(CO)2X, in the gas", "Ions by the loss of allyl from MoCp(allyl)(CO)ₙ, in the gas", "Ions by the loss of CO from MoCp(CO)2X, in the gas"], "method": {"program": "PySCF 2.15.1, with density fitting. Our own code converges most of its orbitals, by direct minimisation, moves the atoms, and does some of its sums in a faster order.", "structures": "Relaxed in ωB97X-D3(BJ) and def2-TZVP (def2-SVP on C and H past 12 atoms), with core potentials beyond Kr, and with diffuse s and p functions for an anion. Differences of its forces gave the harmonic vibrations. Hirshfeld's charges and spins rest on spherical, spin-restricted Hartree–Fock atoms in their ground configurations, with fractional fillings.", "search": "A neutral's shapes, conformers and spins were searched with the learned potential OrbMol-v2, and then with DFT. Each ion was relaxed in its likely spins, first in def2-SVP, from the neutral's structure, from forms that the potential proposed and, with up to 8 atoms, from stretched and bent ones. It's the lowest form that any start reached, even if its bonds changed. Other isomers weren't searched for, and may lie lower.", "energies": "Differences of single points on those structures, with all electrons and scalar relativity (X2C), in x2c-TZVPPall with diffuse s, p and d functions (on H, x2c-TZVPall with a diffuse s). Each electronic state is the lowest found in ωB97X-D3(BJ), and the other methods start from it. Open shells are unrestricted, and so is a singlet where that was found to lower it. The main method is ωB97M-V, whose VV10 term is added after convergence, and B2GP-PLYP is a double hybrid. Each species has the spin that is lowest in ωB97M-V, unless all three other functionals put another lower. PBE0, and r²SCAN more so, tend to spread a hole or an extra electron too widely, which makes such ions too stable. An anion counts only if it holds its electron, in ωB97M-V and at its own structure, since the energy of one that doesn't depends on the basis.", "shared_terms": "Every method's value includes the same spin–orbit shift, from two-component X2C with Boettger's screening, in a split-valence basis, with 30% exact and 70% non-collinear Slater exchange, whose spin part is scaled where a transition metal's spin would otherwise change. In tests that scaling itself lowered a state by up to 0.14 eV (2% of an ionisation energy), and which states had it isn't recorded. The shift can also miss much of a degenerate level's lowering, which matters most in small radicals of heavy metals. Adiabatic values and thresholds are for 0 K, with the same unscaled zero-point energies. Vertical ones have none. An affinity is positive where the anion lies below the neutral.", "neutrals_whose_search_was_refined_in_PBE0-D3(BJ)_in_dft": ["MoCp(allyl)(CO)2", "Mo(allyl)(CO)2", "Cp", "MoCp(CO)2", "allyl", "MoCp(allyl)(CO)", "CO"]}, "checks_against_measurements": ["On 24 measured vertical ionisation energies of transition metals' compounds (d⁰ and d¹⁰ halides and oxides, metallocenes and two carbonyls), ωB97M-V is off by a mean of 0.22 eV (2.3%), which passes the limit of 5% that was set beforehand, as do its trends. It had no case like this one, so this counts as unchecked.", "On 23 measured adiabatic ionisation energies of transition metals' compounds (small oxides, carbonyls, Cp compounds and three monofluorides), ωB97M-V is off by a mean of 0.22 eV (2.9%), which passes the limit of 5% that was set beforehand, as do its trends. It had no case like this one, so this counts as unchecked.", "On 36 measured adiabatic electron affinities of transition metals' compounds (mostly oxides and carbonyls, with only two halides), ωB97M-V is off by a mean of 0.20 eV (9.8%), which passes the limit of 12% that was set beforehand, as do its trends. It had no case like this one, so this counts as unchecked.", "On 14 measured vertical detachment energies (two thirds of them of metal halides' closed-shell anions), ωB97M-V is off by a mean of 0.13 eV (2.7%), but that is too few to judge. It gave no value for 1 more. Its mean signed error is -2.0%, and its largest is 0.22 eV. Its differences between related molecules are 17% off, and 5 of the 5 that are clearly not zero have the right sign. The other methods' mean errors are PBE0-D3(BJ) 11.1% on 14, r²SCAN-D4 15.0% on 14, B2GP-PLYP-D3(BJ) 5.4% on 14, CCSD(T) 1.2% on 14.", "On 16 measured thresholds of dissociative ionisation (of halomethanes, three hydrides and three carbonyls), ωB97M-V is off by a mean of 0.25 eV (2.1%), which passes the limit of 3% that was set beforehand, as do its trends. It had no case like this one, so this counts as unchecked.", "Vertical affinities and the other thresholds have no check of their own."], "check_of_the_search": "120 of these molecules, of up to 25 atoms, were drawn at random and calculated again from other starts, with twice the search. Of 63 main-group ones, 59 kept their ionisation energies and adiabatic affinity within 0.05 eV (about 0.5% of an ionisation energy), and in 1 a value changed by over 0.2 eV or only one search found the ion. Of 57 with a transition metal, 54 kept their ionisation energies and adiabatic affinity within 0.05 eV (about 0.5% of an ionisation energy), and in none a value changed by over 0.2 eV or only one search found the ion.", "check_in_a_second_code": "Psi4 1.11 repeated ωB97M-V's single points for 56 small molecules drawn at random, from its own first guess and with no search for the electronic state. Of 99 adiabatic ionisation energies and affinities, 88 agree within 0.02 eV (about 0.2% of an ionisation energy, or 1% of an affinity), and 9 differ by over 0.1 eV. In 8 of those Psi4's total energies are the higher, as they would be if it stopped in a higher state. The median difference is 0.3 meV. ", "doubts": ["Some of these results are doubtful; see the notes after them."], "ionisation": {"vertical_ionisation_energy": {"eV": {"ωB97M-V": 7.06, "PBE0-D3(BJ)": 7.1, "r²SCAN-D4": 7.12, "B2GP-PLYP-D3(BJ)": 7.23}, "agreement": "They agree on its sign, and span 0.17 eV (2% of ωB97M-V's).", "of_which_eV": {"spin–orbit": 0.0}}, "adiabatic_ionisation_energy": {"eV": {"ωB97M-V": 6.66, "PBE0-D3(BJ)": 6.81, "r²SCAN-D4": 6.87, "B2GP-PLYP-D3(BJ)": 6.94}, "agreement": "They agree on its sign, and span 0.28 eV (4% of ωB97M-V's).", "of_which_eV": {"zero-point": -0.01, "spin–orbit": 0.0}}, "the_ion's_relaxation_from_the_neutral's_structure_in_ωB97M-V_eV": -0.4, "the_orbital_that_is_emptied_in_ωB97M-V": {"percent_on": {"Mo 4d": 64, "C 2p": 16, "O 2p": 14}, "rms_radius_Å": 1.8, "without_that_electron_it_is_a": "doublet"}}, "attachment": {"adiabatic_electron_affinity": {"the_ion_is": "rearranged", "eV": {"ωB97M-V": 0.25, "PBE0-D3(BJ)": 0.27, "r²SCAN-D4": 0.42, "B2GP-PLYP-D3(BJ)": 0.2}, "agreement": "They agree on its sign, and span 0.22 eV (88% of ωB97M-V's).", "of_which_eV": {"zero-point": 0.15, "spin–orbit": 0.0}}, "anion's_vertical_detachment_energy": {"the_ion_is": "rearranged", "eV": {"ωB97M-V": 2.33, "PBE0-D3(BJ)": 2.36, "r²SCAN-D4": 2.37, "B2GP-PLYP-D3(BJ)": 2.59}, "agreement": "They agree on its sign, and span 0.26 eV (11% of ωB97M-V's).", "of_which_eV": {"spin–orbit": 0.0}}, "the_extra_electron's_orbital_in_the_relaxed_anion_in_ωB97M-V": {"percent_on": {"Mo 4d": 59, "C 2p": 20, "O 2p": 16}, "rms_radius_Å": 1.8, "without_that_electron_it_is_a": "triplet"}, "notes": ["At the neutral's structure, MoCp(allyl)(CO)2⁻ isn't bound in these calculations, so no vertical affinity is given.", "MoCp(allyl)(CO)2⁻ has 1 stretched or broken Mo–C bond (3.88 Å).", "A spectrum is unlikely to show the adiabatic value, since that form is so unlike the neutral, and a barrier may lie between them.", "With its dipole of 3.9 D in ωB97M-V, the neutral may hold an electron very weakly at its own structure, farther out than these bases reach."]}, "breaking": {"a_threshold_is": "The least energy that an electron has to bring, for two parts at rest in their lowest forms. An ion can appear later than that, since no barrier or rate of breaking is calculated, and attachment happens only at the molecule's resonances, which aren't calculated either. A negative threshold means that the step gives out energy. To break a bond into neutrals or an ion pair, an electron usually has to excite the molecule first, which can take several eV more than the energy given. Only the breaks that are listed were calculated, and another, such as one within a ligand or the loss of H2 or HX, may need less.", "breaks": [{"parts": [{"species": "Mo(allyl)(CO)2", "name": "(allyl)dicarbonylmolybdenum", "spins": {"Mo(allyl)(CO)2": "doublet", "Mo(allyl)(CO)2⁺": "singlet", "Mo(allyl)(CO)2⁻": "singlet"}, "in_ωB97M-V_eV": {"adiabatic ionisation energy": 6.6, "adiabatic electron affinity": 1.66}}, {"species": "Cp", "name": "cyclopentadienyl radical", "spins": {"Cp": "doublet", "Cp⁺": "triplet", "Cp⁻": "singlet"}, "in_ωB97M-V_eV": {"adiabatic ionisation energy": 8.32, "adiabatic electron affinity": 1.78}}], "thresholds": [{"bond dissociation energy at 0 K": "MoCp(allyl)(CO)2 → Mo(allyl)(CO)2 + Cp", "eV": {"ωB97M-V": 4.86, "PBE0-D3(BJ)": 4.75, "r²SCAN-D4": 4.59, "B2GP-PLYP-D3(BJ)": 5.18}, "agreement": "They agree on its sign, and span 0.59 eV (12% of ωB97M-V's).", "of_which_eV": {"zero-point": -0.27, "spin–orbit": 0.0}}, {"dissociative ionisation": "e⁻ + MoCp(allyl)(CO)2 → Mo(allyl)(CO)2⁺ + Cp + 2 e⁻", "eV": {"ωB97M-V": 11.46, "PBE0-D3(BJ)": 11.46, "r²SCAN-D4": 11.41, "B2GP-PLYP-D3(BJ)": 11.9}, "agreement": "They agree on its sign, and span 0.49 eV (4% of ωB97M-V's).", "of_which_eV": {"zero-point": -0.2, "spin–orbit": 0.0}, "dissociation_energy_of_MoCp(allyl)(CO)2⁺_into_these_in_ωB97M-V_eV": 4.8}, {"dissociative ionisation": "e⁻ + MoCp(allyl)(CO)2 → Mo(allyl)(CO)2 + Cp⁺ + 2 e⁻", "eV": {"ωB97M-V": 13.18, "PBE0-D3(BJ)": 12.99, "r²SCAN-D4": 12.79, "B2GP-PLYP-D3(BJ)": 13.37}, "agreement": "They agree on its sign, and span 0.58 eV (4% of ωB97M-V's).", "of_which_eV": {"zero-point": -0.19, "spin–orbit": 0.0}, "dissociation_energy_of_MoCp(allyl)(CO)2⁺_into_these_in_ωB97M-V_eV": 6.52}, {"dissociative attachment": "e⁻ + MoCp(allyl)(CO)2 → Mo(allyl)(CO)2⁻ + Cp", "eV": {"ωB97M-V": 3.2, "PBE0-D3(BJ)": 2.96, "r²SCAN-D4": 2.74, "B2GP-PLYP-D3(BJ)": 3.14}, "agreement": "They agree on its sign, and span 0.46 eV (14% of ωB97M-V's).", "of_which_eV": {"zero-point": -0.31, "spin–orbit": 0.0}, "dissociation_energy_of_MoCp(allyl)(CO)2⁻_into_these_in_ωB97M-V_eV": 3.44}, {"dissociative attachment": "e⁻ + MoCp(allyl)(CO)2 → Mo(allyl)(CO)2 + Cp⁻", "eV": {"ωB97M-V": 3.08, "PBE0-D3(BJ)": 3.02, "r²SCAN-D4": 2.9, "B2GP-PLYP-D3(BJ)": 3.35}, "agreement": "They agree on its sign, and span 0.45 eV (15% of ωB97M-V's).", "of_which_eV": {"zero-point": -0.27, "spin–orbit": 0.0}, "dissociation_energy_of_MoCp(allyl)(CO)2⁻_into_these_in_ωB97M-V_eV": 3.33}, {"ion pair": "e⁻ + MoCp(allyl)(CO)2 → Mo(allyl)(CO)2⁺ + Cp⁻ + e⁻", "eV": {"ωB97M-V": 9.68, "PBE0-D3(BJ)": 9.73, "r²SCAN-D4": 9.72, "B2GP-PLYP-D3(BJ)": 10.06}, "agreement": "They agree on its sign, and span 0.38 eV (4% of ωB97M-V's).", "of_which_eV": {"zero-point": -0.2, "spin–orbit": 0.0}}]}, {"parts": [{"species": "MoCp(CO)2", "name": "dicarbonyl(cyclopentadienyl)molybdenum", "spins": {"MoCp(CO)2": "doublet", "MoCp(CO)2⁺": "triplet", "MoCp(CO)2⁻": "singlet"}, "in_ωB97M-V_eV": {"adiabatic ionisation energy": 6.78, "adiabatic electron affinity": 1.45}}, {"species": "allyl", "name": "allyl radical", "spins": {"allyl": "doublet", "allyl⁺": "singlet", "allyl⁻": "singlet"}, "in_ωB97M-V_eV": {"adiabatic ionisation energy": 8.01, "adiabatic electron affinity": 0.49}}], "thresholds": [{"bond dissociation energy at 0 K": "MoCp(allyl)(CO)2 → MoCp(CO)2 + allyl", "eV": {"ωB97M-V": 3.37, "PBE0-D3(BJ)": 3.35, "r²SCAN-D4": 3.2, "B2GP-PLYP-D3(BJ)": 3.69}, "agreement": "They agree on its sign, and span 0.49 eV (15% of ωB97M-V's).", "of_which_eV": {"zero-point": -0.19, "spin–orbit": 0.0}}, {"dissociative ionisation": "e⁻ + MoCp(allyl)(CO)2 → MoCp(CO)2⁺ + allyl + 2 e⁻", "eV": {"ωB97M-V": 10.15, "PBE0-D3(BJ)": 10.27, "r²SCAN-D4": 10.21, "B2GP-PLYP-D3(BJ)": 10.73}, "agreement": "They agree on its sign, and span 0.58 eV (6% of ωB97M-V's).", "of_which_eV": {"zero-point": -0.19, "spin–orbit": 0.0}, "dissociation_energy_of_MoCp(allyl)(CO)2⁺_into_these_in_ωB97M-V_eV": 3.49}, {"dissociative ionisation": "e⁻ + MoCp(allyl)(CO)2 → MoCp(CO)2 + allyl⁺ + 2 e⁻", "eV": {"ωB97M-V": 11.38, "PBE0-D3(BJ)": 11.54, "r²SCAN-D4": 11.5, "B2GP-PLYP-D3(BJ)": 11.67}, "agreement": "They agree on its sign, and span 0.29 eV (3% of ωB97M-V's).", "of_which_eV": {"zero-point": -0.13, "spin–orbit": 0.0}, "dissociation_energy_of_MoCp(allyl)(CO)2⁺_into_these_in_ωB97M-V_eV": 4.72}, {"dissociative attachment": "e⁻ + MoCp(allyl)(CO)2 → MoCp(CO)2⁻ + allyl", "eV": {"ωB97M-V": 1.91, "PBE0-D3(BJ)": 1.77, "r²SCAN-D4": 1.56, "B2GP-PLYP-D3(BJ)": 1.83}, "agreement": "They agree on its sign, and span 0.35 eV (18% of ωB97M-V's).", "of_which_eV": {"zero-point": -0.18, "spin–orbit": 0.0}, "dissociation_energy_of_MoCp(allyl)(CO)2⁻_into_these_in_ωB97M-V_eV": 2.16}, {"dissociative attachment": "e⁻ + MoCp(allyl)(CO)2 → MoCp(CO)2 + allyl⁻", "eV": {"ωB97M-V": 2.88, "PBE0-D3(BJ)": 2.95, "r²SCAN-D4": 2.86, "B2GP-PLYP-D3(BJ)": 3.23}, "agreement": "They agree on its sign, and span 0.37 eV (13% of ωB97M-V's).", "of_which_eV": {"zero-point": -0.27, "spin–orbit": 0.0}, "dissociation_energy_of_MoCp(allyl)(CO)2⁻_into_these_in_ωB97M-V_eV": 3.13}, {"ion pair": "e⁻ + MoCp(allyl)(CO)2 → MoCp(CO)2⁺ + allyl⁻ + e⁻", "eV": {"ωB97M-V": 9.66, "PBE0-D3(BJ)": 9.87, "r²SCAN-D4": 9.88, "B2GP-PLYP-D3(BJ)": 10.26}, "agreement": "They agree on its sign, and span 0.60 eV (6% of ωB97M-V's).", "of_which_eV": {"zero-point": -0.27, "spin–orbit": 0.0}}]}, {"parts": [{"species": "MoCp(allyl)(CO)", "name": "(allyl)(carbonyl)(cyclopentadienyl)molybdenum", "spins": {"MoCp(allyl)(CO)": "singlet", "MoCp(allyl)(CO)⁺": "doublet", "MoCp(allyl)(CO)⁻": "doublet"}, "in_ωB97M-V_eV": {"adiabatic ionisation energy": 6.22, "adiabatic electron affinity": 1.24}}, {"species": "CO", "name": "carbon monoxide", "spins": {"CO": "singlet", "CO⁺": "doublet"}, "in_ωB97M-V_eV": {"adiabatic ionisation energy": 14.21}, "notes": ["No form of CO⁻ was found that holds its electron and lies less than 1 eV above CO, in ωB97X-D3(BJ) and without zero-point energy."]}], "thresholds": [{"bond dissociation energy at 0 K": "MoCp(allyl)(CO)2 → MoCp(allyl)(CO) + CO", "eV": {"ωB97M-V": 1.89, "PBE0-D3(BJ)": 2.26, "r²SCAN-D4": 2.33, "B2GP-PLYP-D3(BJ)": 2.28}, "agreement": "They agree on its sign, and span 0.44 eV (23% of ωB97M-V's).", "of_which_eV": {"zero-point": -0.13, "spin–orbit": 0.0}}, {"dissociative ionisation": "e⁻ + MoCp(allyl)(CO)2 → MoCp(allyl)(CO)⁺ + CO + 2 e⁻", "eV": {"ωB97M-V": 8.11, "PBE0-D3(BJ)": 8.49, "r²SCAN-D4": 8.61, "B2GP-PLYP-D3(BJ)": 8.64}, "agreement": "They agree on its sign, and span 0.53 eV (7% of ωB97M-V's).", "of_which_eV": {"zero-point": -0.12, "spin–orbit": 0.0}, "dissociation_energy_of_MoCp(allyl)(CO)2⁺_into_these_in_ωB97M-V_eV": 1.46}, {"dissociative ionisation": "e⁻ + MoCp(allyl)(CO)2 → MoCp(allyl)(CO) + CO⁺ + 2 e⁻", "eV": {"ωB97M-V": 16.1, "PBE0-D3(BJ)": 16.23, "r²SCAN-D4": 16.17, "B2GP-PLYP-D3(BJ)": 16.3}, "agreement": "They agree on its sign, and span 0.20 eV (1% of ωB97M-V's).", "of_which_eV": {"zero-point": -0.13, "spin–orbit": 0.0}, "dissociation_energy_of_MoCp(allyl)(CO)2⁺_into_these_in_ωB97M-V_eV": 9.45}, {"dissociative attachment": "e⁻ + MoCp(allyl)(CO)2 → MoCp(allyl)(CO)⁻ + CO", "eV": {"ωB97M-V": 0.65, "PBE0-D3(BJ)": 0.95, "r²SCAN-D4": 0.93, "B2GP-PLYP-D3(BJ)": 0.94}, "agreement": "They agree on its sign, and span 0.30 eV (46% of ωB97M-V's).", "of_which_eV": {"zero-point": -0.23, "spin–orbit": 0.0}, "dissociation_energy_of_MoCp(allyl)(CO)2⁻_into_these_in_ωB97M-V_eV": 0.9}, {"ion pair": "e⁻ + MoCp(allyl)(CO)2 → MoCp(allyl)(CO)⁻ + CO⁺ + e⁻", "eV": {"ωB97M-V": 14.87, "PBE0-D3(BJ)": 14.92, "r²SCAN-D4": 14.76, "B2GP-PLYP-D3(BJ)": 14.96}, "agreement": "They agree on its sign, and span 0.20 eV (1% of ωB97M-V's).", "of_which_eV": {"zero-point": -0.22, "spin–orbit": 0.0}}]}], "notes": ["In ωB97M-V the lowest dissociative ionisation here is e⁻ + MoCp(allyl)(CO)2 → MoCp(allyl)(CO)⁺ + CO + 2 e⁻, at 8.11 eV. It's the lowest in the other methods too.", "In ωB97M-V the lowest dissociative attachment here is e⁻ + MoCp(allyl)(CO)2 → MoCp(allyl)(CO)⁻ + CO, at 0.65 eV. It's the lowest in the other methods too."]}, "structures": [{"species": "MoCp(allyl)(CO)2", "spin": "singlet", "in_ωB97X-D3(BJ)": {"parts": [{"part": "Mo", "count": 1, "Hirshfeld_charge_e": 0.38}, {"part": "Cp", "count": 1, "distances_Å": {"Mo–C": [2.293, 2.331, 2.332, 2.382, 2.382]}, "Hirshfeld_charge_e": -0.02}, {"part": "allyl", "count": 1, "distances_Å": {"Mo–C": [2.197, 2.302, 2.303]}, "Hirshfeld_charge_e": -0.1}, {"part": "CO", "count": 2, "distances_Å": {"Mo–C": 1.948}, "Hirshfeld_charge_e": -0.13}], "angles_degrees": {"C–Mo–C": [81], "C–Mo–Cp": [121], "C–Mo–allyl": [98], "Cp–Mo–allyl": [128]}, "zero_point_energy_eV": 4.77, "atoms_Å": "Mo 0.000 0.000 0.000; C 1.346 0.501 1.836; C 0.400 1.557 1.757; C 0.602 2.244 0.527; C 1.673 1.616 -0.161; C 2.136 0.530 0.645; H 1.463 -0.193 2.667; H -0.355 1.794 2.506; H 0.027 3.098 0.169; H 2.082 1.921 -1.123; H 2.974 -0.127 0.416; C -1.752 0.539 -1.393; C -2.123 0.564 -0.025; C -2.091 -0.644 0.718; H -1.679 1.491 -1.928; H -2.055 -0.311 -2.011; H -2.266 1.520 0.488; H -2.417 -1.571 0.239; H -2.277 -0.595 1.795; C 0.422 -0.677 -1.777; O 0.698 -1.063 -2.829; C 0.067 -1.903 0.411; O 0.130 -3.026 0.674"}}, {"species": "MoCp(allyl)(CO)2⁺", "spin": "doublet", "⟨S²⟩_in_ωB97M-V": 0.76, "starts_relaxed": {"by the learned potential": 34, "by DFT": 3}, "in_ωB97X-D3(BJ)": {"parts": [{"part": "Mo", "count": 1, "Hirshfeld_charge_e": 0.49, "Hirshfeld_spin": 0.7}, {"part": "Cp", "count": 1, "distances_Å": {"Mo–C": [2.27, 2.307, 2.308, 2.343, 2.343]}, "Hirshfeld_charge_e": 0.26, "Hirshfeld_spin": 0.05}, {"part": "allyl", "count": 1, "distances_Å": {"Mo–C": [2.247, 2.29, 2.29]}, "Hirshfeld_charge_e": 0.11, "Hirshfeld_spin": 0.08}, {"part": "CO", "count": 2, "distances_Å": {"Mo–C": 2.036}, "Hirshfeld_charge_e": 0.07, "Hirshfeld_spin": 0.09}], "angles_degrees": {"C–Mo–C": [89], "C–Mo–Cp": [112], "C–Mo–allyl": [106], "Cp–Mo–allyl": [125]}, "zero_point_energy_eV": 4.763, "atoms_Å": "Mo 0.000 0.000 0.000; C -0.886 2.162 -0.167; C -1.184 1.637 1.116; C 0.056 1.390 1.794; C 1.114 1.801 0.917; C 0.531 2.264 -0.290; H -1.617 2.445 -0.926; H -2.182 1.471 1.521; H 0.169 1.046 2.821; H 2.180 1.782 1.144; H 1.075 2.638 -1.158; C -1.323 -0.808 -1.685; C -0.185 -0.175 -2.232; C 1.108 -0.636 -1.901; H -2.311 -0.372 -1.851; H -1.312 -1.896 -1.556; H -0.296 0.805 -2.706; H 1.982 -0.068 -2.231; H 1.272 -1.714 -1.785; C 1.583 -1.036 0.752; O 2.484 -1.566 1.189; C -1.262 -1.242 1.004; O -1.988 -1.891 1.584"}}, {"species": "MoCp(allyl)(CO)2⁻", "spin": "doublet", "⟨S²⟩_in_ωB97M-V": 0.76, "spins_relaxed": ["doublet", "quartet"], "starts_relaxed": {"by the learned potential": 38, "by DFT": 4}, "in_ωB97X-D3(BJ)": {"parts": [{"part": "Mo", "count": 1, "Hirshfeld_charge_e": 0.36, "Hirshfeld_spin": 0.66}, {"part": "Cp", "count": 1, "distances_Å": {"Mo–C": [2.377, 2.387, 2.389, 2.39, 2.394]}, "Hirshfeld_charge_e": -0.32, "Hirshfeld_spin": 0.09}, {"part": "allyl", "count": 1, "distances_Å": {"Mo–C": [2.238, 2.985, 3.88]}, "Hirshfeld_charge_e": -0.42, "Hirshfeld_spin": 0.07}, {"part": "CO", "count": 2, "distances_Å": {"Mo–C": 1.924}, "Hirshfeld_charge_e": -0.31, "Hirshfeld_spin": 0.1}], "angles_degrees": {"C–Mo–C": [78], "C–Mo–Cp": [129], "C–Mo–allyl": [92, 118], "Cp–Mo–allyl": [105]}, "zero_point_energy_eV": 4.62, "atoms_Å": "Mo 0.000 0.000 0.000; C 0.244 -2.221 0.849; C 0.148 -1.345 1.974; C -1.143 -0.746 1.946; C -1.853 -1.262 0.825; C -0.987 -2.169 0.144; H 1.113 -2.818 0.574; H 0.928 -1.163 2.714; H -1.524 -0.004 2.647; H -2.864 -0.985 0.529; H -1.224 -2.719 -0.766; C -2.761 2.422 1.252; C -1.707 2.414 0.405; C -0.297 2.103 0.705; H -3.781 2.609 0.898; H -2.633 2.229 2.325; H -1.923 2.621 -0.654; H 0.378 2.789 0.170; H -0.092 2.168 1.790; C -0.289 0.352 -1.870; O -0.428 0.541 -3.021; C 1.788 0.320 -0.640; O 2.865 0.495 -1.073"}}], "notes_on_the_results": {"doubts": ["ωB97M-V lies 0.38 eV outside the other functionals' range for e⁻ + MoCp(allyl)(CO)2 → MoCp(allyl)(CO)⁺ + CO + 2 e⁻ (and over 0.3 eV for 1 more threshold), so the main value is unsure. In smaller compounds of transition metals where it did so, CCSD(T) usually lay towards the others.", "The quartet of Mo(allyl)(CO)2 lies too close to its doublet to be sure of its spin.", "The singlet of MoCp(CO)2⁺ lies too close to its triplet to be sure of its spin.", "The triplet of MoCp(allyl)(CO) lies too close to its singlet to be sure of its spin."]}, "run_times": ["ωB97X-D3(BJ) relaxations of a neutral species, with its vibrations, and its single points in four functionals and with spin–orbit coupling, and its ions at that structure, its Hartree–Fock orbitals and its dipole in small fields, in PySCF, 2 runs (21 to 23 atoms): 1,475 to 1,874 s each on 16 vCPUs (Intel Xeon).", "search over the ions' shapes, conformers and spins, with the learned potential OrbMol-v2, 6 runs (8 to 23 atoms): 28 to 407 s each on 4 vCPUs (AMD EPYC, Intel Xeon).", "ωB97X-D3(BJ) relaxations of a cation, with its vibrations, and its single points in four functionals and with spin–orbit coupling, in PySCF, 2 runs (21 to 23 atoms): 3,141 to 4,562 s each on 16 vCPUs (AMD EPYC).", "ωB97X-D3(BJ) relaxations of an anion, with its vibrations, and its single points in four functionals and with spin–orbit coupling, in PySCF, 2 runs (21 to 23 atoms): 3,412 to 4,524 s each on 16 vCPUs (AMD EPYC).", "ωB97X-D3(BJ) relaxations of a neutral species, with its vibrations, and its single points in four functionals and with spin–orbit coupling, and its ions at that structure, its Hartree–Fock orbitals and its dipole in small fields, in PySCF, 2 runs (13 to 15 atoms): 1,951 to 2,790 s each on 8 vCPUs (AMD EPYC).", "ωB97X-D3(BJ) relaxations of a cation, with its vibrations, and its single points in four functionals and with spin–orbit coupling, in PySCF, 2 runs (13 to 15 atoms): 1,054 to 2,291 s each on 8 vCPUs (AMD EPYC).", "ωB97X-D3(BJ) relaxations of an anion, with its vibrations, and its single points in four functionals and with spin–orbit coupling, in PySCF, 2 runs (13 to 15 atoms): 1,649 to 4,033 s each on 8 vCPUs (AMD EPYC).", "ωB97X-D3(BJ) relaxations of a neutral species, with its vibrations, and its single points in four functionals and with spin–orbit coupling, and its ions at that structure, its Hartree–Fock orbitals and its dipole in small fields, in PySCF, 3 runs (2 to 10 atoms): 21 to 519 s each on 4 vCPUs (AMD EPYC).", "ωB97X-D3(BJ) relaxations of a cation, with its vibrations, and its single points in four functionals and with spin–orbit coupling, in PySCF, 3 runs (2 to 10 atoms): 26 to 537 s each on 4 vCPUs (AMD EPYC).", "ωB97X-D3(BJ) relaxations of an anion, with its vibrations, and its single points in four functionals and with spin–orbit coupling, in PySCF, 2 runs (8 to 10 atoms): 205 to 441 s each on 4 vCPUs (AMD EPYC).", "ωB97X-D3(BJ) relaxations of an anion, in PySCF (2 atoms): 14 s on 4 vCPUs (AMD EPYC)."]}